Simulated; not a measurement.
{"property": "hyperfine couplings of a paramagnetic defect, as ESR and ENDOR would see them", "host": "diamond", "formula": "C", "defect": "Re on a site of C", "symbol": "Re_C", "charge": 0, "spin_S": "1/2", "method": "Every coupling is calculated by DFT, and not measured, in the plane-wave PAW program VASP 6.6.1 (a patched build), with the tensors as in Szász, Hornos, Marsman and Gali (Phys. Rev. B 88, 075202). Each is under its method's name: the screened hybrid HSE06; DD-PBE0, an unscreened hybrid with a share of 1/ε∞ = 0.173 of exact exchange (with ε∞ from r²SCAN in our DFT code); the meta-GGA r²SCAN; or the GGA PBEsol. With less exact exchange a trapped carrier tends to spread further. The cell has 216 sites, on r²SCAN's lattice from our DFT code, with the Γ point alone, a cutoff of 400 eV and the PAW files C and Re_pv. The starting structure and the spin came from an earlier search over sites, shapes and spins, in r²SCAN and HSE06 in our DFT code. HSE06 relaxed it at that spin, aiming at forces under 0.05 eV/Å. Each method was then made self-consistent at that one structure and spin, from HSE06's orbitals. The contact term includes VASP's perturbative term for the core's polarisation at C and Re, which VASP finds with a GGA's potential in every method. No quadrupole coupling is given for Re, as the field gradient there depends too much on the PAW file or on spin–orbit coupling. The calculation is scalar-relativistic, with no spin–orbit coupling, and so has no g shift and no orbital term. It has no vibrations either. Nuclear spins, moments and abundances are from EasySpin's table, after Stone (IAEA INDC(NDS)-0658 and 0650).", "lab_check": "For transition-metal guests' own nuclei, the method missed its check against 28 measured couplings: HSE06's median error in a coupling's size was 39%, with 8 within 30%. DD-PBE0's was 39%, r²SCAN's 51% and PBEsol's 48%. Even the 16 d³ and d⁵ ions of V to Fe, which have little orbital moment, were all too small in size in HSE06, by 30 to 57%. The 5 d⁷ and d⁸ ions of Co, Ni and Cu, whose orbital term is left out, were all too large, by 15 to 216%. For nuclei other than transition-metal guests' own, the method passed its check against 73 measured couplings of 45 centres: HSE06's median error in a coupling's size was 7%, with 65 within 30%. DD-PBE0's was 7%, r²SCAN's 10% and PBEsol's 19%. HSE06's median error in 16 measured quadrupole couplings' sizes was 8%, and 58 of 71 centres had the point group of their source's model. Signs weren't checked, and many of the measured values were read from abstracts or from others' tables. Another 8 measured centres have no finished calculation.", "known_error": "In tests in HSE06 on a few centres, the largest coupling of the atom with the most spin changed by up to 7% in a cell twice as large (5 centres, in SiC, AlN, Si₃N₄ and HfO₂), by up to 3% with a higher cutoff and finer grids (9 centres), and by under 1% when relaxed further (10). In the first two of those tests, weaker couplings changed by up to 11% and 6%. All of those were at the Γ point. For five more centres in smaller cells of InGaZnO₄, In₂O₃ and ZnO, three of them at a mean-value point, the higher cutoff and finer grids changed none by over 4%. In narrower gaps the spin reaches further, and the errors are larger: for Se⁺ in Si, in PBEsol, 512 sites on a mesh changed the nearest Si's coupling by about 20%, and a weaker one by over a factor of two. Each PAW file was tested on a few small radicals or free ions, against all-electron X2C in PySCF in the same functional, with the coupling's operator by our own code. Each isotope below has VASP's error in a for the worst test with s-like spin, and for the worst with pure p or d spin, whose a comes from polarisation alone, where there was such a test. Those errors are percentages of the all-electron HSE06 value, and a positive one lies on the side away from zero. With p or d spin, much of r²SCAN's and PBEsol's difference from HSE06 in a is this error in the core's treatment, so b and the atoms' spins compare the functionals more fairly. The field gradients weren't tested in that way. Quadrupole couplings of B, Zn, Ga, Ge and In may be somewhat off. Searching 47 defects again, with three times the random moves, found a state that was over 0.1 eV lower at 5 of their 154 stable charges (3%), all in oxides.", "definitions": "Couplings are for H = S·A·I, with the state's whole spin S, and include the sign of the isotope's magnetic moment. The isotropic part a is the contact term. The axial part b is half of the dipolar principal value of largest size, so an axial tensor has a + 2b along its axis and a − b across it. At g = 2, 28.0 MHz splits a line by 1 mT. Vzz is the electric field gradient's principal value of largest size, and η is |Vxx − Vyy|/|Vzz|. In the methods other than HSE06, b and Vzz are from the principal values whose axes lie nearest to HSE06's. An atom's spin is the net spin, in electrons, of all the space that is nearer to it than to any other atom, so a vacancy's is shared among its neighbours. The parts by angular momentum are those within its PAW sphere, which misses much of a diffuse orbital and can take in some of a neighbour's. Places are in Å from the defect's middle. They and the axes are in the Cartesian frame of the primitive cell below. A small v is a vacancy.", "notes": ["Spin lies in the d shell of Re. Except in high-spin d⁵ and octahedral d³, the missing orbital term can change its couplings by up to a factor of three, or even their sign.", "A list of an atom's neighbours stops at twelve, so more can lie within its range of lengths.", "No a is given for Re. ", "Re's b may be too large, through its PAW file."], "structure_in_HSE06": {"in_words": "One Re lies on a 4-fold site of C, with 12 C at 1.85 to 2.60 Å.", "atoms_as_element_x_y_z_spin": ["Re 0.00 0.00 0.00 0.72", "C -1.06 1.07 -1.06 0.02", "C -1.06 -1.07 1.06 0.02", "C 1.06 1.07 1.06 0.02", "C 1.06 -1.07 -1.06 0.02"]}, "spin_on_all_atoms_by_element": {"HSE06": {"C": 0.28, "Re": 0.72}, "DD-PBE0": {"C": 0.29, "Re": 0.71}, "r²SCAN": {"C": 0.3, "Re": 0.7}, "PBEsol": {"C": 0.34, "Re": 0.67}}, "isotopes": {"¹⁸⁷Re": {"I": "5/2", "γ/2π_MHz/T": 9.817, "Q_barn": 2.07, "natural_abundance_percent": 62.6, "tests_on_radicals": {"with pure d spin": {"all_electron_a_in_HSE06_MHz": -1908, "VASP's_error_percent": {"HSE06": -3, "r²SCAN": 2, "PBEsol": 18}}}}, "¹³C": {"I": "1/2", "γ/2π_MHz/T": 10.708, "natural_abundance_percent": 1.07, "tests_on_radicals": {"with s-like spin": {"all_electron_a_in_HSE06_MHz": 288, "VASP's_error_percent": {"HSE06": 1, "r²SCAN": 9, "PBEsol": 5}}, "with pure p spin": {"all_electron_a_in_HSE06_MHz": 83.2, "VASP's_error_percent": {"HSE06": 5, "r²SCAN": 40, "PBEsol": 19}}, "VASP's_error_in_b_in_HSE06_percent": 3}}}, "about_the_shells": "No symmetry was imposed on the runs. The approximate point group has those of the crystal's operations that keep the nearby atoms within 0.07 Å (0.2 Å in a flexible network, if its bonds match), and the main spins and their couplings within 15%, in HSE06 or on a mesh if one was run. Spins and tensors are averaged over it, since the supercell and its k-point often have less symmetry than the defect. Where they split like nuclei by more than that, the group found is too low. A shell is the nuclei of one element that lie about as far from the defect's middle and whose principal values match within about 5% of the largest, by symmetry or by chance. Its values are their mean, and its place, neighbours and axis are those of one of them. Only the defect's own atoms, those with the most spin and the most strongly coupled are given, and none that lies nearly as close to the defect's image in the next cell. The values are for one frozen structure, whose spin can be gathered on fewer atoms than ESR finds. A real centre that hops or tunnels between like distortions shows their average, and one on another of the host's sites may differ.", "approximate_point_group": "D2d", "shells": [{"nucleus": "¹⁸⁷Re", "count": 1, "role": "the defect's own and the one with the most spin in HSE06", "place_Å": "0.00 0.00 0.00", "neighbours": "12 C at 1.85 to 2.60 Å", "spin_on_each_atom": {"HSE06": 0.72, "DD-PBE0": 0.707, "r²SCAN": 0.704, "PBEsol": 0.665}, "spin_in_its_sphere_in_HSE06": {"s": 0.011, "p": -0.001, "d": 0.781}, "axial_b_MHz": {"HSE06": 201, "DD-PBE0": 202, "r²SCAN": 174, "PBEsol": 195}, "axis_of_b_in_HSE06": "0.00 1.00 0.00"}, {"nucleus": "¹³C", "count": 4, "place_Å": "-1.82 0.01 -1.83", "from_the_nearest_atom_with_the_most_spin_Å": 2.58, "neighbours": "4 C at 1.51 to 1.56 Å", "spin_on_each_atom": {"HSE06": 0.025, "DD-PBE0": 0.026, "r²SCAN": 0.027, "PBEsol": 0.027}, "spin_in_its_sphere_in_HSE06": {"s": 0.006, "p": 0.014}, "isotropic_a_MHz": {"HSE06": 44.3, "DD-PBE0": 44.8, "r²SCAN": 48.5, "PBEsol": 46.7}, "core's_part_of_a_in_HSE06_MHz": -2.0, "axial_b_MHz": {"HSE06": 3.05, "DD-PBE0": 3.07, "r²SCAN": 3.24, "PBEsol": 3.1}, "principal_values_in_HSE06_MHz": [50.4, 41.3, 41.1], "axis_of_b_in_HSE06": "0.65 0.39 0.65"}, {"nucleus": "¹³C", "count": 4, "place_Å": "-1.06 1.07 -1.06", "from_the_nearest_atom_with_the_most_spin_Å": 1.85, "neighbours": "3 C at 1.51 Å and 1 Re at 1.85 Å", "spin_on_each_atom": {"HSE06": 0.016, "DD-PBE0": 0.018, "r²SCAN": 0.017, "PBEsol": 0.023}, "spin_in_its_sphere_in_HSE06": {"s": -0.002, "p": -0.013}, "isotropic_a_MHz": {"HSE06": -15.6, "DD-PBE0": -14.5, "r²SCAN": -14.4, "PBEsol": -11.1}, "core's_part_of_a_in_HSE06_MHz": 2.73, "axial_b_MHz": {"HSE06": 0.66, "DD-PBE0": 0.69, "r²SCAN": 0.62, "PBEsol": 0.81}, "principal_values_in_HSE06_MHz": [-16.4, -16.1, -14.3], "axis_of_b_in_HSE06": "0.64 0.44 0.64"}, {"nucleus": "¹³C", "count": 8, "place_Å": "-1.83 1.84 -0.02", "from_the_nearest_atom_with_the_most_spin_Å": 2.6, "neighbours": "4 C at 1.51 to 1.56 Å", "spin_on_each_atom": {"HSE06": 0.008, "DD-PBE0": 0.009, "r²SCAN": 0.009, "PBEsol": 0.009}, "spin_in_its_sphere_in_HSE06": {"s": 0.002, "p": 0.004}, "isotropic_a_MHz": {"HSE06": 10.3, "DD-PBE0": 10.3, "r²SCAN": 11.2, "PBEsol": 11.1}, "core's_part_of_a_in_HSE06_MHz": -0.66, "axial_b_MHz": {"HSE06": 1.44, "DD-PBE0": 1.43, "r²SCAN": 1.51, "PBEsol": 1.43}, "principal_values_in_HSE06_MHz": [13.2, 9.04, 8.68], "axis_of_b_in_HSE06": "0.82 -0.54 -0.19"}, {"nucleus": "¹³C", "count": 4, "place_Å": "-2.71 0.89 -2.71", "from_the_nearest_atom_with_the_most_spin_Å": 3.93, "neighbours": "4 C at 1.52 to 1.55 Å", "spin_on_each_atom": {"HSE06": 0.005, "DD-PBE0": 0.005, "r²SCAN": 0.005, "PBEsol": 0.006}, "spin_in_its_sphere_in_HSE06": {"s": 0.001, "p": 0.002}, "isotropic_a_MHz": {"HSE06": 4.33, "DD-PBE0": 4.41, "r²SCAN": 4.77, "PBEsol": 4.66}, "core's_part_of_a_in_HSE06_MHz": -0.45, "axial_b_MHz": {"HSE06": 0.78, "DD-PBE0": 0.8, "r²SCAN": 0.86, "PBEsol": 0.86}, "principal_values_in_HSE06_MHz": [5.89, 3.59, 3.52], "axis_of_b_in_HSE06": "0.63 -0.44 0.63"}, {"nucleus": "¹³C", "count": 4, "place_Å": "3.58 0.00 -3.58", "from_the_nearest_atom_with_the_most_spin_Å": 5.06, "neighbours": "4 C at 1.52 to 1.54 Å", "spin_on_each_atom": {"HSE06": 0.002, "DD-PBE0": 0.002, "r²SCAN": 0.002, "PBEsol": 0.002}, "spin_in_its_sphere_in_HSE06": {"p": 0.001}, "isotropic_a_MHz": {"HSE06": 2.35, "DD-PBE0": 2.46, "r²SCAN": 2.79, "PBEsol": 2.89}, "core's_part_of_a_in_HSE06_MHz": -0.06, "axial_b_MHz": {"HSE06": 0.23, "DD-PBE0": 0.23, "r²SCAN": 0.25, "PBEsol": 0.25}, "principal_values_in_HSE06_MHz": [2.8, 2.15, 2.09], "axis_of_b_in_HSE06": "0.67 0.33 -0.67"}, {"nucleus": "¹³C", "count": 4, "place_Å": "1.79 -3.58 -1.79", "from_the_nearest_atom_with_the_most_spin_Å": 4.39, "neighbours": "4 C at 1.53 to 1.55 Å", "spin_on_each_atom": {"HSE06": 0.0, "DD-PBE0": 0.0, "r²SCAN": 0.001, "PBEsol": 0.001}, "isotropic_a_MHz": {"HSE06": 1.41, "DD-PBE0": 1.49, "r²SCAN": 1.59, "PBEsol": 1.9}, "core's_part_of_a_in_HSE06_MHz": 0.0, "axial_b_MHz": {"HSE06": 0.24, "DD-PBE0": 0.24, "r²SCAN": 0.24, "PBEsol": 0.24}, "principal_values_in_HSE06_MHz": [1.88, 1.21, 1.14], "axis_of_b_in_HSE06": "-0.34 0.88 0.34"}, {"nucleus": "¹³C", "count": 4, "place_Å": "0.89 2.69 -0.89", "from_the_nearest_atom_with_the_most_spin_Å": 2.97, "neighbours": "4 C at 1.54 to 1.56 Å", "spin_on_each_atom": {"HSE06": 0.003, "DD-PBE0": 0.003, "r²SCAN": 0.002, "PBEsol": 0.003}, "isotropic_a_MHz": {"HSE06": 0.3, "DD-PBE0": 0.44, "r²SCAN": 0.52, "PBEsol": 0.59}, "core's_part_of_a_in_HSE06_MHz": 0.12, "axial_b_MHz": {"HSE06": 0.77, "DD-PBE0": 0.76, "r²SCAN": 0.76, "PBEsol": 0.73}, "principal_values_in_HSE06_MHz": [1.85, -0.55, -0.4], "axis_of_b_in_HSE06": "0.33 0.89 -0.33"}], "agreement_between_methods": {"about": "Each is against HSE06. The overlap is 1 − Σ|s − s′|/Σ(|s| + |s′|) over all atoms, and is 1 where their spins are the same. The counts and the mean are over the shells above that have a principal value of 5 MHz or more in HSE06, and the mean is of the changes' sizes, in the principal value whose axis lies nearest to that of HSE06's largest.", "DD-PBE0": {"overlap_of_the_atoms'_spins": 0.99, "shells_with_the_same_sign_of_a": "4 of 4", "same_strongest_shell": true, "mean_change_in_the_largest_principal_value_percent": 2}, "r²SCAN": {"overlap_of_the_atoms'_spins": 0.98, "shells_with_the_same_sign_of_a": "4 of 4", "same_strongest_shell": true, "mean_change_in_the_largest_principal_value_percent": 9}, "PBEsol": {"overlap_of_the_atoms'_spins": 0.94, "shells_with_the_same_sign_of_a": "4 of 4", "same_strongest_shell": true, "mean_change_in_the_largest_principal_value_percent": 11}}, "host_crystal": {"space_group": "Fd-3m", "primitive_cell_Å": ["0.0000 1.7799 -1.7799", "-1.7799 -1.7799 0.0000", "0.0000 1.7799 1.7799"], "supercell_matrix": [[-3, 0, 3], [-3, 0, -3], [-3, -6, -3]], "nearest_image_Å": 10.7}, "run_times": ["a rough start in PBEsol or PBEsol+U, an HSE06 relaxation, and the couplings in HSE06 and then in the three other methods, in VASP (216 atoms): 17,582 s on 16 vCPUs (AMD EPYC)."]}